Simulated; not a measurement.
{"formula": "Mn4Nb2O9", "space_group": "P-3c1", "property": "magnetic ordering temperature, exchange couplings and magnons", "method": {"name": "r²SCAN linear response, with a classical Monte Carlo", "program": "The DFT code and UppASD 6.0.2"}, "notes": ["The spins are turned slightly, with all the electrons free to relax, and the energy is mapped on E = −Σ J e·e over pairs of unit vectors, so a positive J favours parallel spins.", "The magnons are from linear spin-wave theory without anisotropy.", "The response leaves out the U with which the crystal was relaxed.", "The Curie–Weiss temperature is much rougher than an ordering temperature, and can have the wrong sign where couplings compete.", "A coupling's neighbours are the number of such pairs that an atom of its first site has, on average.", "With the same couplings, quantum spins S would have mean-field and Curie–Weiss temperatures (S + 1)/S times as large as these classical ones.", "An element's sites are numbered as they come in the structure.", "The remaining notes are on the crystal's structure and ground state.", "In our tests on oxides of divalent Mn or Ni, the gap in r²SCAN with a U was mostly too narrow, by up to 1.8 eV.", "r²SCAN+U can choose the wrong magnetic order, or give one to a crystal that really has none."], "structure": {"cell": {"a": 5.321, "c": 14.316}, "sites": [["Mn", "4d", "1/3", "2/3", 0.0182], ["Mn", "4d", "1/3", "2/3", 0.3022], ["Nb", "4c", 0, 0, 0.1423], ["O", "6f", 0.2782, 0, 0.25], ["O", "12g", 0.0271, 0.336, 0.9142]], "relaxed_in": "r²SCAN+U (U = 1.7 eV on Mn)", "starting_structure": "a measured one from the Crystallography Open Database"}, "values": {"neel_temperature_K": 137, "mean_field_temperature_K": 215, "curie_weiss_temperature_K": -282, "model_keeps_the_order": true, "magnon_bandwidth_meV": 25, "fastest_magnon_speed_km_per_s": 8.2, "slowest_magnon_speed_km_per_s": 5.0, "mean_spins_with_what_they_induce_μB": {"Mn1": 4.96, "Mn2": 4.95}, "chief_couplings": [{"pair": "Mn1–Mn2", "distance_Å": 3.09, "neighbours": 1, "spins": "parallel", "J_meV": -5.7}, {"pair": "Mn1–Mn2", "distance_Å": 4.01, "neighbours": 3, "spins": "opposed", "J_meV": -5.0}, {"pair": "Mn1–Mn2", "distance_Å": 4.07, "neighbours": 1, "spins": "parallel", "J_meV": -0.47}, {"pair": "Mn1–Mn2", "distance_Å": 5.52, "neighbours": 3, "spins": "opposed", "J_meV": -0.8}, {"pair": "Mn1–Mn1", "distance_Å": 3.12, "neighbours": 3, "spins": "opposed", "J_meV": -12.7}, {"pair": "Mn1–Mn1", "distance_Å": 5.32, "neighbours": 6, "spins": "parallel", "J_meV": -0.6}, {"pair": "Mn2–Mn2", "distance_Å": 3.42, "neighbours": 3, "spins": "opposed", "J_meV": -15.7}, {"pair": "Mn2–Mn2", "distance_Å": 6.32, "neighbours": 3, "spins": "opposed", "J_meV": -0.9}]}, "measured": ["The measured magnetic order is antiferromagnetic, down to 3 K, by magnetometry, on a single crystal (Cao et al., 2017).", "The measured Néel temperature is 108.4 K, by magnetometry, on a single crystal (Cao et al., 2017).", "A real order can be non-collinear, or repeat over a longer distance than any of the few arrangements that are calculated.", "Measured: Curie-Weiss temperature -250 K (magnetic susceptibility).", "Measured: Néel temperature 110 K (corundum type)."], "ground_state": {"method": "r²SCAN+U", "program": "dft", "energy_above_hull_meV_per_atom": 0, "magnetic_order": "antiferromagnetic"}, "notes_on_the_results": {"notes": ["In this calculation it is an insulator.", "All of one atom's couplings add up to: Mn1 +45.8, Mn2 +60.9 meV. In such a sum each counts as positive where it favours this order. The model fades them out between 7 and 14 Å, and each sum is of the faded ones, though the chief couplings are given whole. In the model, parallel spins lie 63 meV per spin above this order, with the structure held.", "In the model this order is stable against every small turn, so no spiral, canting or other order lies lower.", "The response is on a k-mesh of 72 points, with a smearing of 0.05 eV.", "For Cr, Mn, Fe and Ni, r²SCAN's couplings are usually too strong (judging by Alaei et al., arXiv:2504.15764). Classical spins order too low, which partly hides that in the temperature."]}, "run_times": {"this_property": ["r²SCAN single point (30 atoms, 50 k-points, spin-polarised, light settings): 24 s on 4 vCPUs (AMD EPYC).", "r²SCAN single point with exchange couplings (30 atoms, 72 k-points, spin-polarised): 12 min on 16 vCPUs (Intel Xeon).", "UppASD, classical Heisenberg Monte Carlo temperature scan with the model's ground state and spin waves (8 spins and 978 couplings per cell, supercells of some thousands of spins): 4.3 min on 2 vCPUs (AMD EPYC).", "Together these used 3.4 vCPU-hours."]}}